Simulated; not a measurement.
{"formula": "Pt4Zn3Al", "space_group": "I4/mmm", "property": "surface energy and work function", "of": {"face": "(1 0 1)", "terminations": ["Zn, with Pt at 0.49 Å, Zn at 0.96 Å, Pt at 1.43 Å and Zn at 1.92 Å beneath it as cut", "Pt, with Al at 0.47 Å beneath it as cut"]}, "method": {"name": "r²SCAN on a slab", "program": "dft", "known_error": "In our r²SCAN tests, work functions were 0.2 eV too low on average and up to 0.7 (37 faces of 16 crystals), and five elements' mean surface energies within 21% of measurement; compounds' are untested."}, "notes": ["The surface stress is rough: in our test on one face of a metal, it went from 0.8 to 1.9 N/m with the mesh and the thickness.", "The slab's two sides differ, so its energy and stress are their means, and any pair of numbers is in the order of the terminations.", "The slab is bare and stoichiometric. A learned potential (PET-OMat) chose its cut and starting positions, from which r²SCAN relaxed it, with its middle held. A reconstruction may have been missed, and no other thickness was tried.", "The values leave out spin–orbit coupling."], "values": {"mean_surface_energy_J_per_m2": 1.85, "work_function_eV": [4.53, 4.98], "mean_tensile_surface_stress_averaged_over_directions_N_per_m": 3.0, "outer_atoms_move_out_from_slab_middle_A": [{"Zn": -0.19}, {"Pt": -0.18}]}, "structure": {"cell": {"a": 4.025, "c": 14.002}, "sites": [["Pt", "8g", 0, 0.5, 0.1222], ["Zn", "2a", 0, 0, 0], ["Zn", "4e", 0, 0, 0.2484], ["Al", "2b", 0, 0, 0.5]], "relaxed_in": "r²SCAN", "starting_structure": "a calculated one from the Alexandria database", "slab": {"atoms": 24, "thickness_A": 11.6, "surface_cell": {"a": 4.02, "b": 7.56, "gamma": 105.4}}}, "ground_state": {"method": "r²SCAN", "program": "dft", "energy_above_hull_meV_per_atom": 2, "magnetic_order": "none"}, "notes_on_the_results": {"notes": ["The cut breaks 27.3 Pt–Zn (2.64 to 2.71 Å), 13.6 Pt–Pt (2.85 Å), 6.8 Pt–Al (2.64 Å), 6.8 Zn–Al (2.85 Å) and 6.8 Zn–Zn (2.85 Å) bonds per nm², for the two new faces together.", "Another cut of this face gives 1.81 J/m², as the mean of its two sides.", "Another cut of this face gives 1.84 J/m², as the mean of its two sides.", "Another cut of this face gives 1.86 J/m²."]}, "run_times": {"this_property": ["The learned potential PET-OMat, first guess at the structure, which DFT may not use (8 atoms): 7 s on 4 vCPUs (Intel Xeon).", "The learned potential PET-OMat, screening and relaxations of candidate slabs, 3 runs (at most 112 atoms): from 27 s (1 face) to 3.1 min (14 faces) on 16 vCPUs, summing to 4.1 min.", "r²SCAN relaxation in a fixed cell (40 atoms, 28 k-points, cell with vacuum, 5 steps): 5 s on one H100 GPU.", "r²SCAN relaxation in a fixed cell, 5 runs (cell with vacuum): from 34 s (24 atoms, 45 k-points, 5 steps) to 4.6 min (48 atoms, 25 k-points, 6 steps) on 16 vCPUs, summing to 8.0 min.", "r²SCAN single point, 7 runs: from 56 s (24 atoms, 112 k-points, cell with vacuum) to 3.6 min (48 atoms, 56 k-points, cell with vacuum) on 16 vCPUs, summing to 14 min.", "r²SCAN single point, 3 runs: from 1.8 min (8 atoms, 1,800 k-points) to 2.8 min (16 atoms, 10×10×10 k-mesh) on 4 vCPUs (Intel Xeon), summing to 6.9 min.", "Together these used 7.4 vCPU-hours and 5 s of an H100.", "These runs were for 6 cuts of its faces together."]}}